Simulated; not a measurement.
{"formula": "Ca4P2Te", "space_group": "I-42d", "property": "band gap under pressure", "method": {"name": "r²SCAN+rVV10, from cells of slightly less and more volume with the shape and atoms relaxed, at 0 K", "program": "dft", "known_error": "In our tests of r²SCAN on nine mostly stiff crystals without moments, the gap's dE/d ln V was on average 1.0 eV from the measured one and its dE/dP 7 meV per GPa, though a soft crystal's error per GPa can be many times that."}, "notes": ["The slopes leave out spin–orbit coupling, which can change them.", "The remaining notes are on the crystal's structure and ground state.", "The gap in r²SCAN+rVV10 is typically 20 to 30% too narrow, by our tests."], "values": {"gap_slope_with_pressure_meV_per_GPa": -28.1, "gap_slope_with_log_volume_eV": 1.35, "least_direct_gap_slope_with_log_volume_eV": 1.55, "hydrostatic_bulk_modulus_GPa": 48.3}, "structure": {"cell": {"a": 8.96, "c": 8.887}, "sites": [["Ca", "16e", 0.0725, 0.1725, 0.3199], ["P", "8d", 0.3721, 0.25, 0.125], ["Te", "4a", 0, 0, 0]], "relaxed_in": "r²SCAN+rVV10", "starting_structure": "a guess, made by putting other elements into another crystal's structure, and relaxing or resizing it with learned potentials"}, "ground_state": {"method": "r²SCAN+rVV10", "program": "dft", "energy_above_hull_meV_per_atom": 0, "band_gap_eV": 2.0, "band_gap_with_spin_orbit_eV": 1.92, "magnetic_order": "none"}, "notes_on_the_results": {"notes": ["With 2% less and more volume (steps of 0.02 in ln V), and the shape and atoms relaxed, the pressure changes by +1.01 and −0.92 GPa, which is a bulk modulus of 48.3 GPa. Each 1% of volume changes a by 0.33% and c by 0.33%.", "The r²SCAN+rVV10 gap changes by −27 meV when squeezed and by +27 meV when stretched, so dE/d ln V is 1.35 eV and dE/dP is −28.1 meV per GPa.", "The least direct gap changes by −32 meV when squeezed and by +30 meV when stretched, so its dE/d ln V is 1.55 eV and its dE/dP is −32.0 meV per GPa."]}, "run_times": {"this_property": ["r²SCAN+rVV10 relaxation in a fixed cell, 5 runs (14 atoms, 5×5×5 k-mesh): from 13 s (3 steps) to 21 s (4 steps) on 16 vCPUs (AMD EPYC), summing to 84 s.", "r²SCAN+rVV10 single point with band energies, 3 runs (14 atoms, 3×3×3 k-mesh): from 14 s (bands at 14 k-points) to 16 s (bands at 15 k-points) on 4 vCPUs (AMD EPYC), summing to 44 s.", "Together these used 25 vCPU-minutes."]}}